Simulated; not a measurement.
{"formula": "K2TlCeSe4", "space_group": "P2/m", "property": "electric field gradients and quadrupole couplings", "method": {"name": "r²SCAN+rVV10", "program": "dft", "known_error": "In our tests on 74 crystals, none a known magnet or with a U, 83 quadrupole couplings lay typically 10% from the measured ones, but small ones can be far off, and in four salts with nearly degenerate d orbitals Fe's Mössbauer splittings were mostly 1.6 to 3 times too large."}, "notes": ["The gradients are for atoms at rest. Vzz is the tensor's principal value of largest size. A coupling is the size of eQVzz/h, for the isotope's tabulated quadrupole moment Q (Stone, IAEA, INDC(NDS)-0833, 2021). A site's number counts its element's sites in the structure's order.", "Spin–orbit coupling is left out, which can move the gradients at and beside Tl and Ce. In our tests it moved some heavy elements' by next to nothing, and Bi's in Bi₂Se₃ by over half.", "We haven't compared a gradient at Tl with measurement, so the known error doesn't cover it.", "The gradients are those of the magnetic state, whose order, uneven filling of the orbitals or slight distortion can give a site a gradient or an asymmetry that the structure's symmetry forbids. Where it makes a site's atoms differ, the largest is given. An NQR line leaves out the hyperfine field of that order, which would split it.", "The remaining notes are on the crystal's structure and ground state.", "r²SCAN leaves the 4f electron of trivalent Ce at the Fermi level, which can make an insulator a metal. A partly filled 4f shell has several states in r²SCAN, and a calculation can end in one that is up to 0.1 eV per atom above the lowest.", "r²SCAN+rVV10 can give a metal moments that are too large, or that the real one lacks, and can choose the wrong order."], "caution": "Some of these results are doubtful; see the notes after them.", "values": {"sites": {"K1": {"Vzz_1e21_V_per_m2": -1.34, "asymmetry": 0.18, "Vzz_axis": "at 45° to its shortest bond (to Se)", "isotope": "39K", "quadrupole_coupling_size_MHz": 1.96, "highest_NQR_line_MHz": 0.983}, "K2": {"Vzz_1e21_V_per_m2": -1.56, "asymmetry": 0.2, "Vzz_axis": "at 34° to its shortest bond (to Se)", "isotope": "39K", "quadrupole_coupling_size_MHz": 2.27, "highest_NQR_line_MHz": 1.14}, "Tl": {"Vzz_1e21_V_per_m2": 10.7, "asymmetry": 0.33}, "Ce": {"Vzz_1e21_V_per_m2": null}, "Se1": {"Vzz_1e21_V_per_m2": -18.0, "asymmetry": 0.51}, "Se2": {"Vzz_1e21_V_per_m2": 11.1, "asymmetry": 0.05}}}, "structure": {"cell": {"a": 7.395, "b": 4.244, "c": 8.037, "beta": 108.67}, "sites": [["K", "1a", 0, 0, 0], ["K", "1e", 0.5, 0.5, 0], ["Tl", "1f", 0, 0.5, 0.5], ["Ce", "1g", 0.5, 0, 0.5], ["Se", "2m", 0.2328, 0, 0.7079], ["Se", "2n", 0.2685, 0.5, 0.2834]], "relaxed_in": "r²SCAN+rVV10", "starting_structure": "a calculated one from the Alexandria database"}, "ground_state": {"method": "r²SCAN+rVV10", "program": "dft", "energy_above_hull_meV_per_atom": 61, "magnetic_order": "ferromagnetic", "kind_of_order_is_decided_in_this_method": false}, "notes_on_the_results": {"notes": ["In 10²¹ V/m², Vzz comes out as −3.08 (asymmetry 0.67) at Ce. That isn't given as a value, since the f shell may be partly filled, and this calculation can't be relied on for which of its orbitals are filled.", "At Tl, Se1 and Se2, a coarser mesh of k-points may change the gradient by up to a quarter, or by 0.04 × 10²¹ V/m² where it is small.", "The remaining notes are on the crystal's structure and ground state.", "The magnetic order is undecided, since the lowest states are too close to rank with confidence."]}, "run_times": {"this_property": ["r²SCAN+rVV10 single point with electric field gradients, 2 runs (8 atoms, spin-polarised): 2.6 min (840 k-points) and 7.6 min (1,680 k-points) on 16 vCPUs (Intel Xeon)."]}}